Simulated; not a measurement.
{"material": "rutile TiO₂ with 4 V for Ti and 1 Ti vacancy in 16 formula units, in the lowest arrangement found, stress-free", "wanted": "its energy against competing phases", "series": ["rutile TiO₂ with 4 M for Ti and 1 Ti vacancy in 16 formula units, in the lowest arrangement found, stress-free: M changes", "rutile TiO₂ with n times 4 V for Ti and 1 Ti vacancy, in the lowest arrangement found, stress-free: the share changes"], "method": "Plane-wave PAW DFT in VASP 6.6.1 (a patched build, r10), at 0 K and without spin, in a neutral periodic cell, Ti₁₁V₄O₃₂. It has a cutoff of 600 eV, mostly the GW potentials, a correction for Pulay stress, and 8 k-points, moved a quarter of a step off Γ. The learned potential PET-MAD relaxed all 234 distinct arrangements of the added and missing atoms. It then searched for distortions from 222 shaken starts, and PBEsol relaxed its lowest 6 minima and went on from the lowest. The arrangements had two searches, of which the second and longer favoured symmetric ones, and replaced the first only if PBEsol put it 3 meV per formula unit lower. Each functional relaxed the atoms and the lattice itself, and went on downhill wherever a vibration at Γ was unstable, alone or with a strain, whose stiffness was taken from the learned potential. So only distortions with this cell's period were tried. Each other phase has its own search and relaxations, in a cell and on a k-mesh of its own. The α-PbO₂-type cell had no test of its vibrations in DFT. HSE06's energies are for the r²SCAN+rVV10 structures, as PBEsol's on a fine k-mesh plus the hybrid's change from it on a coarse one.", "definitions": "A formula unit is that of the undoped host, TiO₂, with its share of any added or missing atoms. Energies have no zero-point or thermal part, and no surfaces. A cell's framework is the bonds of the cations on Ti's sites, up to 1.3 times each one's mean length. The cell counts as its phase while it keeps most of the ideal framework's bonds, gains few others, and keeps roughly its shape, so it may be tilted, distorted, or rebuilt around a dopant. Coordinations are Hoppe's effective ones.", "known_errors": ["Against measurements, where the first method is judged by marks that were set beforehand.", "The enthalpy from undoped rutile to anatase, brookite and α-PbO₂-type TiO₂, in r²SCAN+rVV10, PBEsol, the LDA and HSE06: 3 changes are off by 169%, 287%, 240% and 305% of their mean size (mark 50%); the sign is right in 0, 0, 0 and 0 of 3 (mark 100%). That misses.", "Every method here puts undoped anatase, brookite and α-PbO₂-type TiO₂ below rutile, though all three are measured to lie above it.", "In four cases, finer k-meshes moved these energies by up to 1.5 meV per formula unit (6% of that difference), and HSE06's by up to 4 meV (1% of that one).", "A doped cell is one arrangement, and not an average over them. So the arrangement, and the cell's shape, can decide the sign of a change, and of a trend with the share.", "The learned potential slightly favours polar forms. Of the first 135 cells that were searched again from another seed, two ended lower, by 1 and 4 meV per formula unit. "], "the anatase phase's energy over the rutile one's, in meV per formula unit": {"r²SCAN+rVV10": -17.0, "PBEsol": -70.0, "LDA": -42.2, "HSE06": -95.6, "methods_agree_on_the_sign": "yes"}, "the α-PbO₂-type phase's energy over the rutile one's, in meV per formula unit": {"r²SCAN+rVV10": -21.6, "PBEsol": -19.6, "LDA": -25.0, "HSE06": -2.7, "methods_agree_on_the_sign": "yes"}, "changes": {"from": "rutile TiO₂, stress-free", "the anatase phase's energy over the rutile one's, in meV per formula unit": {"r²SCAN+rVV10": -12.7, "PBEsol": -7.2, "LDA": -7.6, "HSE06": -4.3, "methods_agree_on_the_sign": "yes"}, "the α-PbO₂-type phase's energy over the rutile one's, in meV per formula unit": {"r²SCAN+rVV10": 5.0, "PBEsol": 2.8, "LDA": 3.5, "HSE06": 3.5, "methods_agree_on_the_sign": "yes"}}, "each_phase_in_r²SCAN+rVV10": {"rutile": {"space_group": "C2", "a_b_c_A": [4.569, 4.569, 2.934], "volume_per_formula_unit_A3": 30.62, "mean_bond_A_and_coordination": {"V": [1.76, 3.7], "Ti": [1.946, 5.9]}, "framework's_bonds": {"ideal": 90, "lost": 0, "new": 0}, "largest_shift_from_an_ideal_site_A": 0.26, "HSE06_gap_eV": 2.81}, "anatase": {"space_group": "C2", "a_b_c_A": [3.768, 3.768, 9.365], "volume_per_formula_unit_A3": 33.24, "mean_bond_A_and_coordination": {"Ti": [1.942, 5.9], "V": [1.772, 4.2]}, "framework's_bonds": {"ideal": 90, "lost": 0, "new": 0}, "largest_shift_from_an_ideal_site_A": 0.38, "HSE06_gap_eV": 3.25}, "α-PbO₂-type": {"space_group": "C2", "a_b_c_A": [4.506, 5.498, 4.877], "volume_per_formula_unit_A3": 30.2, "mean_bond_A_and_coordination": {"Ti": [1.934, 5.4], "V": [1.767, 4.0]}, "framework's_bonds": {"ideal": 90, "lost": 0, "new": 0}, "largest_shift_from_an_ideal_site_A": 0.24, "HSE06_gap_eV": 3.49}}, "run_times": ["a search with the learned potential PET-MAD, 3 runs (47 atoms): 367 to 512 s each on 16 vCPUs (AMD EPYC, Intel Xeon).", "a search with the learned potential PET-MAD, 3 runs (47 atoms): 463 to 653 s each on 32 vCPUs (AMD EPYC).", "PBEsol relaxation in VASP, 19 runs (47 atoms): 183 to 1,236 s each on 32 vCPUs (AMD EPYC, Intel Xeon).", "PBEsol forces on displaced atoms in VASP, 18 runs (47 atoms): 1,359 to 2,768 s each on 32 vCPUs (AMD EPYC, Intel Xeon).", "r²SCAN+rVV10 relaxation in VASP, 5 runs (47 atoms): 557 to 1,570 s each on 32 vCPUs (AMD EPYC, Intel Xeon).", "PBEsol permittivity and Born charges by perturbation theory in VASP, 3 runs (47 atoms): 2,856 to 3,872 s each on 32 vCPUs (AMD EPYC, Intel Xeon).", "r²SCAN+rVV10 forces on displaced atoms in VASP, 13 runs (47 atoms): 866 to 1,951 s each on 32 vCPUs (AMD EPYC, Intel Xeon).", "r²SCAN+rVV10 relaxation under constant forces in VASP, 6 runs (47 atoms): 2,457 to 3,188 s each on 32 vCPUs (AMD EPYC).", "r²SCAN+rVV10 levels on a fine mesh in VASP (47 atoms): 1,217 s on 32 vCPUs (AMD EPYC).", "PBEsol relaxation under constant forces in VASP, 3 runs (47 atoms): 1,216 to 1,359 s each on 32 vCPUs (AMD EPYC, Intel Xeon).", "PBEsol levels on a fine mesh in VASP, 4 runs (47 atoms): 940 to 1,280 s each on 32 vCPUs (AMD EPYC).", "LDA relaxation in VASP, 3 runs (47 atoms): 235 to 1,200 s each on 32 vCPUs (AMD EPYC).", "LDA forces on displaced atoms in VASP, 6 runs (47 atoms): 249 to 2,971 s each on 32 vCPUs (AMD EPYC, Intel Xeon).", "LDA permittivity and Born charges by perturbation theory in VASP (47 atoms): 2,833 s on 32 vCPUs (AMD EPYC).", "LDA relaxation under constant forces in VASP, 2 runs (47 atoms): 754 to 990 s each on 32 vCPUs (Intel Xeon).", "LDA levels on a fine mesh in VASP (47 atoms): 858 s on 32 vCPUs (AMD EPYC).", "HSE06 single point in VASP, 3 runs (47 atoms): 1,263 to 1,445 s each on 32 vCPUs (AMD EPYC, Intel Xeon).", "dielectric-dependent hybrid single point in VASP (47 atoms): 1,725 s on 32 vCPUs (AMD EPYC)."]}